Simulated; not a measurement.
{"formula": "La4NiRh2", "space_group": "Fdd2", "property": "relaxed structure and formation energy", "method": {"name": "r²SCAN", "program": "dft", "known_error": "On alloys and other crystals with few anions or none in our tests, it missed measured formation enthalpies by 0.05 eV per atom and volumes by 1.5% on average. Its competing phases and elements may have used any of our builds. Put on one zero, their energies agreed within 0.13 meV per atom in nine of ten, but about one magnetic run in fifty ended in another state."}, "notes": ["A learned potential took the relaxation's first steps, and DFT finished it. No distortion of lower symmetry was looked for, except any that an order of spins or orbitals brings, so the crystal may be unstable against one.", "The hull is built from a list of measured and predicted phases of these elements, in the same method. Most of those were relaxed by a learned potential and then loosely by DFT, which in a few left the potential's cell as it was.", "In our tests the cohesive energies of 22 transition metals missed by 0.4 eV per atom on average, and a compound carries its elements' errors in proportion.", "The states at the Fermi level are averaged over about 0.1 eV.", "A label such as La1 counts that element's sites, in the structure's order.", "The formation energy is relative to double hcp La, ferromagnetic fcc Ni and fcc Rh.", "Our list of phases has no other structure of this formula, so none was compared."], "structure": {"cell": {"a": 12.911, "b": 14.489, "c": 8.451}, "sites": [["La", "16b", 0.1194, 0.1657, 0], ["La", "16b", 0.122, 0.1677, 0.4926], ["Ni", "8a", 0, 0, 1.0013], ["Rh", "16b", -0.0021, 0.2513, 0.7471]], "relaxed_in": "r²SCAN", "before_relaxation": {"source": "a calculated one from the Alexandria database", "space_group": "Fdd2", "cell": {"a": 13.082, "b": 14.484, "c": 8.459}, "sites": [["La", "16b", 0.1207, 0.1656, 0], ["La", "16b", 0.1222, 0.1679, 0.4897], ["Ni", "8a", 0, 0, 0.9995], ["Rh", "16b", 0.0019, 0.2508, 0.7453]]}}, "values": {"formation_energy_eV_per_atom": -0.523, "energy_above_hull_meV_per_atom": 53, "cohesive_energy_eV_per_atom": 4.99, "band_gap_eV": 0.0, "states_at_fermi_level_per_eV_per_atom": 0.64, "unenhanced_sommerfeld_coefficient_mJ_per_K2_per_mol_of_atoms": 1.51, "density_g_per_cm3": 6.89, "volume_Å3_per_atom": 28.23, "magnetic_order": "none", "dimensions_of_bonding": 3, "is_polar": true, "nearest_neighbours_Å": {"La–Rh": 2.84, "La–Ni": 2.85}, "neighbours": {"La1": "3 Rh (1 at 2.85 and 2 at 2.93 Å) and 2 Ni at 2.85 and 2.97 Å", "La2": "3 Rh (1 at 2.84 and 2 at 2.94 Å) and 1 Ni at 2.88 Å", "Ni": "6 La (2 at 2.85, 2 at 2.88 and 2 at 2.97 Å) and 2 Rh at 3.20 Å", "Rh": "6 La at 2.84 to 2.94 Å and 1 Ni at 3.20 Å"}, "shortest_distances_of_other_pairs_Å": {"La–La": 3.94}, "lowest_mixture_of_other_formulas": [{"formula": "La5Rh3", "space_group": "P-1", "share_of_atoms": 0.381, "formation_energy_eV_per_atom": -0.67, "structure_is_from": "Alexandria"}, {"formula": "La4Rh3", "space_group": "I-43d", "share_of_atoms": 0.333, "formation_energy_eV_per_atom": -0.736, "structure_is_from": "the Materials Project"}, {"formula": "LaNi", "space_group": "Cmcm", "share_of_atoms": 0.286, "formation_energy_eV_per_atom": -0.264, "structure_is_from": "the Materials Project"}], "energy_above_that_mixture_meV_per_atom": 53}, "notes_on_the_results": {"notes": ["No lower state came from starting with parallel spins."]}, "run_times": {"relaxation_and_ground_state": ["The learned potential PET-OMat, first guess at the structure, which DFT may not use (14 atoms): 14 s on 4 vCPUs (AMD EPYC).", "r²SCAN single point, 2 runs (14 atoms): 24 s (105 k-points, light settings) and 75 s (3×3×3 k-mesh, spin-polarised) on 4 vCPUs.", "r²SCAN single point, 3 runs (14 atoms): from 43 s (240 k-points) to 59 s (105 k-points, spin-polarised, light settings) on 16 vCPUs (Intel Xeon), summing to 2.6 min.", "r²SCAN relaxation (14 atoms, 96 k-points, 4 steps): 41 s on 16 vCPUs (Intel Xeon).", "r²SCAN single point with band energies (14 atoms, 5×5×5 k-mesh, bands at 117 k-points): 93 s on 16 vCPUs (Intel Xeon).", "Together these used 85 vCPU-minutes."]}}